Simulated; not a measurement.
{"formula": "Ca3ScSn12", "space_group": "P4/mmm", "property": "relaxed structure and formation energy", "method": {"name": "r²SCAN", "program": "dft", "known_error": "On alloys and other crystals with few anions or none in our tests, it missed measured formation enthalpies by 0.05 eV per atom and volumes by 1.5% on average. Its competing phases and elements may have used any of our builds. Put on one zero, their energies agreed within 0.13 meV per atom in nine of ten, but about one magnetic run in fifty ended in another state."}, "notes": ["A learned potential took the relaxation's first steps, and DFT finished it. No distortion of lower symmetry was looked for, except any that an order of spins or orbitals brings, so the crystal may be unstable against one.", "The values with spin–orbit coupling rest on a further run, with no atom moved. All the others leave it out.", "The hull is built from a list of measured and predicted phases of these elements, in the same method. Most of those were relaxed by a learned potential and then loosely by DFT, which in a few left the potential's cell as it was.", "In our tests the cohesive energies of 22 transition metals missed by 0.4 eV per atom on average, and a compound carries its elements' errors in proportion.", "The states at the Fermi level are averaged over about 0.1 eV.", "A label such as Ca1 counts that element's sites, in the structure's order.", "Our list of phases has no other structure of this formula, so none was compared.", "r²SCAN puts grey tin, the reference for Sn, about 0.1 eV per atom too far below white tin, the metal (against the real difference in Mehl et al., arXiv:2010.07168). So a metal's formation energy can be about 0.1 eV too high for each Sn atom, as our fit to measured intermetallics also finds, with a wide scatter. That changes its energy above the hull only where elemental Sn is a competing phase."], "values": {"formation_energy_eV_per_atom": -0.326, "energy_above_hull_meV_per_atom": 71, "cohesive_energy_eV_per_atom": 3.41, "band_gap_eV": 0.0, "states_at_fermi_level_per_eV_per_atom": 0.32, "unenhanced_sommerfeld_coefficient_mJ_per_K2_per_mol_of_atoms": 0.76, "density_g_per_cm3": 6.35, "volume_Å3_per_atom": 25.99, "magnetic_order": "none", "formation_energy_with_spin_orbit_eV_per_atom": -0.323, "band_gap_with_spin_orbit_eV": 0.0, "states_at_fermi_level_with_spin_orbit_per_eV_per_atom": 0.33, "dimensions_of_bonding": 3, "is_polar": false, "nearest_neighbours_Å": {"Sc–Sn": 3.23, "Sn–Sn": 3.23, "Ca–Sn": 3.33}, "neighbours": {"Ca1 and Ca2": "12 Sn at 3.33 to 3.36 Å [cuboctahedron]", "Sc": "12 Sn (8 at 3.23 and 4 at 3.33 Å) [cuboctahedron]", "Sn1, Sn3 and Sn4": "4 Ca at 3.33 to 3.36 Å and 8 Sn at 3.33 to 3.37 Å", "Sn2": "8 Sn at 3.23 Å and 4 Sc at 3.33 Å [cuboctahedron]", "Sn5": "2 Sc at 3.23 Å, 8 Sn (2 at 3.23, 4 at 3.33 and 2 at 3.37 Å) and 2 Ca at 3.34 Å [cuboctahedron]"}, "lowest_mixture_of_other_formulas": [{"formula": "CaSn2", "space_group": "R-3m", "share_of_atoms": 0.562, "formation_energy_eV_per_atom": -0.548, "structure_is_by_analogy": true}, {"formula": "Sn", "share_of_atoms": 0.25}, {"formula": "ScSn2", "space_group": "I4_1/amd", "share_of_atoms": 0.188, "formation_energy_eV_per_atom": -0.473, "structure_is_from": "the Materials Project"}], "energy_above_that_mixture_meV_per_atom": 71}, "structure": {"cell": {"a": 4.714, "c": 18.718}, "sites": [["Ca", "1a", 0, 0, 0], ["Ca", "2g", 0, 0, 0.2551], ["Sc", "1b", 0, 0, 0.5], ["Sn", "1c", 0.5, 0.5, 0], ["Sn", "1d", 0.5, 0.5, 0.5], ["Sn", "2h", 0.5, 0.5, 0.2527], ["Sn", "4i", 0, 0.5, 0.1268], ["Sn", "4i", 0, 0.5, 0.3817]], "relaxed_in": "r²SCAN", "before_relaxation": {"source": "a calculated one from the Alexandria database", "space_group": "P4/mmm", "cell": {"a": 4.726, "c": 18.896}, "sites": [["Ca", "1a", 0, 0, 0], ["Ca", "2g", 0, 0, 0.2543], ["Sc", "1b", 0, 0, 0.5], ["Sn", "1c", 0.5, 0.5, 0], ["Sn", "1d", 0.5, 0.5, 0.5], ["Sn", "2h", 0.5, 0.5, 0.254], ["Sn", "4i", 0, 0.5, 0.1266], ["Sn", "4i", 0, 0.5, 0.3813]]}}, "notes_on_the_results": {"notes": ["The formation energy is relative to fcc Ca, hcp Sc (ferromagnetic in r²SCAN, unlike the real metal; the moments lower that metal by about 40 meV per Sc atom) and grey Sn.", "No moments survive from a start with parallel spins."]}, "run_times": {"relaxation_and_ground_state": ["The learned potential PET-MAD, first guess at the structure, which DFT may not use (16 atoms): 12 s on 4 vCPUs (AMD EPYC).", "r²SCAN single point, 3 runs (16 atoms): from 12 s (98 k-points, light settings) to 30 s (98 k-points, spin-polarised, light settings) on 4 vCPUs (AMD EPYC), summing to 62 s.", "r²SCAN single point (16 atoms, 512 k-points): 20 s on 16 vCPUs (AMD EPYC).", "r²SCAN relaxation (16 atoms, 98 k-points, 5 steps): 11 s on 16 vCPUs (AMD EPYC).", "r²SCAN single point with band energies (16 atoms, 144 k-points, bands at 70 k-points): 42 s on 16 vCPUs (Intel Xeon).", "r²SCAN single point with density of states (16 atoms, 50 k-points, 400-point k-mesh for the density of states): 13 s on 16 vCPUs (AMD EPYC).", "r²SCAN+SOC single point with density of states (16 atoms, 50 k-points, 400-point k-mesh for the density of states): 46 s on 16 vCPUs (AMD EPYC).", "Together these used 40 vCPU-minutes."]}}